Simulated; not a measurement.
{"material": "amorphous SiO₂/largely crystalline HfO₂ with an oxide layer of 50% Dy and 50% Zr, at 10.9×10¹⁴ cations/cm²", "family": "thinner and thicker dipole layers between amorphous silica and largely crystalline hafnia", "design": {"dopant": "Dy", "codopant": "Zr", "share": 50, "cations": 12}, "added_cations_1e14_per_cm2": {"Dy": 5.44, "Zr": 5.44}, "method": "Learned potentials made this structure. NEP89 quenched the two films, and PET-MAD relaxed them, and then, with every mass set to 25 u, melted the middle of the stack at 5000 K, held it at 3200 K for 4.5 ps, cooled it to 1400 K in 9 ps and then to 100 K, and relaxed it. r²SCAN in our DFT code at 500 eV (PAW, Γ point, dipole correction) then relaxed it for up to 12 steps, towards 0.12 eV/Å. Atoms tagged 0 stayed where the potentials put them, and those tagged 2 moved as one body. The undoped stacks' and crystalline oxides' values were calculated beforehand in our DFT code, with the same PAW files. A threshold shift is the vacuum step of a blank, which is the same stack with a layer of HfO₂, less this stack's. The learned potential is poor for open 4f shells, so it melted Y in place of Dy, and only the DFT relaxation tells the two apart. There Dy is trivalent, with its 4f electrons held in the core, so their levels are left out of the gap. The blank's layer has as many cations as this one. What HSE06 adds to the blank is taken from a blank with eight. No cell was tested for whether bonds still join the silica to the hafnia.", "check_against_measurements": "At this dose the method failed its check. With La, Al and Y, mean shifts from the blank were 0.37 V off, where predicting no shift gives 0.29, though the three came out in the measured order. From the stack with no layer, which wasn't the check's zero, they were 0.20 V off. The measured values were interpolated or scaled from other doses, and the other elements and quantities are unchecked at this one. Measured with Dy alone, in other stacks: about −0.25 V from a 1 nm cap, of which an unknown share reached the interface (Van Elshocht et al., Journal of Vacuum Science and Technology B 27, 209, 2009). No measured shift was compared for Zr.", "limits": "There is no silicon channel, gate metal or fixed charge, and the layer was put at the interface by hand. The potentials have no explicit long-range electrostatics. PET-MAD's energies favour large dipoles more than r²SCAN's do, so it probably exaggerates differences between layers. The slab's free faces can set its gap. The melt's height is fixed by an assumed volume for each oxide, which the added thickness mostly repeats.", "note": "This is one small glass. Its step scatters from glass to glass by 0.6 to 1.2 V, depending on the layer, so only the mean of many is a prediction. A state's shares are as our DFT code divides it among the atoms, and another division would give other shares.", "caution": "Some of these results are doubtful; see the notes after them.", "zero_of_the_shifts": "The blank only adds HfO₂ to HfO₂, which should shift nothing, yet its vacuum step lies 0.41 ± 0.05 V from that of the stack with no layer, for an unknown cause. So the zero of these shifts is unsure by about that much, and those from the blank were mostly more negative than the measured ones. This layer's mean shift is negative from the blank and positive from the stack with no layer, so the calculation doesn't show which way it moves a threshold.", "threshold_shift_of_all_cells_V": {"mean": -0.297, "standard_error": 0.068, "cells": 128, "mean_from_the_stack_with_no_layer": 0.113}, "r2SCAN": {"vacuum_step_hafnia_less_silica_eV": -2.437, "slab_gap_eV": 4.011, "highest_filled_state_shares": {"O": 0.96, "Si": 0.03, "Hf": 0.0, "Dy": 0.01, "Zr": 0.0}, "lowest_empty_state_shares": {"O": 0.39, "Si": 0.0, "Hf": 0.6, "Dy": 0.0, "Zr": 0.0}, "threshold_shift_V": 0.764, "largest_force_left_eV_per_angstrom": 0.051, "dopants": {"Dy": {"effective_coordination_number": 5.35, "oxygen_bond_angstrom": 2.267, "share_of_its_oxygens_on_Si": 0.27, "share_of_its_oxygens_on_Hf": 0.46}, "Zr": {"effective_coordination_number": 5.54, "oxygen_bond_angstrom": 2.085, "share_of_its_oxygens_on_Si": 0.32, "share_of_its_oxygens_on_Hf": 0.48}}, "Si_O_Si_bridges": 42, "oxygens_on_one_Si": 12, "O_O_bonds": 0}, "structure_from_the_learned_potentials": {"cell_angstrom": [10.5, 10.5, 31.0], "elements": "O O O O O Si Si O Si Si Si Si O O O O O O Si O O O Si O Si Si O Si Si O O O O O O Si O O O O Si O O O O Si Si Si O O O Si Si Si O O O O O O O Si O O O Si O O Si Si O O Hf O O O Hf Hf O O O O Hf O O Hf O O Hf O Hf O O O Hf O O O O O Hf Hf O O O O O O O Hf O O O O O O O Hf Hf Hf Hf O O O O O Hf O O Hf Hf O O Hf Hf O O Hf Hf O Hf Hf O O Dy O O O O O Zr O O Zr Zr Dy O Zr O Dy Dy O Zr O Zr O O O O O O Dy O O Dy O O", "tags": "000111011101001011000011101100111010001100010100101011000010011110001111122112112121112111222211122221122222211211121122211122222212112112111221111111111111111111111111111111111", "positions_angstrom": [[0.65, 7.372, 8.883], [7.923, 1.244, 9.112], [8.606, 9.774, 6.099], [8.424, 4.136, 13.457], [3.158, 10.102, 10.881], [7.7, 7.0, 10.27], [7.054, 9.508, 6.542], [9.502, 8.355, 14.973], [7.904, 2.854, 9.548], [6.473, 8.513, 12.614], [3.577, 5.791, 7.474], [7.484, 0.321, 14.23], [9.646, 9.429, 8.407], [1.666, 3.479, 5.547], [9.154, 7.663, 10.406], [0.365, 2.667, 7.645], [10.034, 2.061, 13.258], [2.302, 6.075, 11.325], [6.63, 6.561, 7.277], [2.725, 1.775, 7.168], [2.504, 6.864, 6.875], [7.392, 6.573, 8.722], [9.961, 9.693, 15.698], [1.363, 1.342, 11.597], [6.147, 4.727, 10.978], [6.426, 0.661, 8.849], [5.596, 0.401, 10.212], [8.647, 2.753, 12.704], [10.016, 9.482, 6.838], [9.395, 3.806, 5.774], [8.686, 2.846, 11.026], [7.525, 5.595, 11.06], [4.471, 1.366, 12.413], [0.58, 0.2, 6.655], [6.439, 3.462, 9.991], [1.262, 1.297, 7.658], [8.175, 3.65, 8.087], [7.003, 2.709, 5.848], [4.949, 5.696, 10.451], [6.772, 8.039, 11.094], [0.353, 3.848, 6.498], [1.536, 0.612, 9.087], [5.041, 6.431, 7.566], [3.459, 3.743, 11.129], [3.737, 4.37, 6.728], [1.676, 5.343, 12.637], [5.783, 1.675, 6.157], [3.136, 2.977, 6.163], [0.942, 3.954, 12.215], [4.432, 2.27, 5.43], [6.169, 0.124, 15.159], [7.929, 3.869, 6.501], [3.374, 5.205, 10.436], [1.659, 0.115, 10.601], [6.676, 9.743, 8.114], [6.801, 7.912, 6.372], [5.627, 1.62, 7.792], [6.175, 0.134, 5.715], [5.098, 9.354, 12.423], [0.434, 5.36, 7.115], [0.163, 8.031, 6.422], [10.268, 8.504, 9.612], [0.59, 9.389, 10.698], [3.003, 5.024, 13.583], [7.602, 9.554, 13.219], [0.928, 6.899, 7.328], [2.892, 5.455, 8.905], [7.207, 5.324, 6.39], [4.596, 0.074, 11.463], [1.023, 2.417, 12.743], [2.11, 2.381, 13.967], [0.691, 6.274, 13.503], [8.414, 5.584, 17.993], [1.489, 0.201, 23.557], [10.233, 8.307, 25.567], [1.037, 4.862, 15.943], [5.094, 5.414, 17.828], [3.236, 1.618, 24.04], [3.312, 9.424, 21.504], [8.876, 9.651, 19.67], [6.738, 0.248, 25.512], [10.246, 1.136, 21.792], [10.234, 6.866, 24.044], [8.401, 5.857, 15.913], [5.047, 1.285, 19.752], [8.599, 5.621, 21.364], [4.985, 7.981, 23.753], [4.96, 8.918, 19.717], [1.645, 0.174, 21.466], [4.103, 8.546, 15.942], [4.986, 9.454, 25.142], [8.496, 5.453, 23.558], [3.235, 0.249, 25.513], [8.482, 7.979, 23.756], [3.431, 2.644, 19.865], [5.322, 3.677, 20.68], [8.304, 1.664, 19.749], [6.732, 8.307, 25.57], [4.985, 2.732, 23.75], [6.737, 5.497, 25.512], [4.986, 4.204, 25.141], [1.34, 5.489, 21.48], [0.874, 10.459, 15.468], [10.238, 5.498, 25.517], [3.236, 5.499, 25.515], [3.236, 8.309, 25.568], [8.497, 0.201, 23.558], [1.488, 5.451, 23.558], [10.238, 0.247, 25.515], [10.453, 8.263, 19.044], [10.226, 6.727, 21.977], [8.486, 2.73, 23.755], [1.902, 3.373, 18.416], [5.337, 6.085, 15.918], [3.175, 5.811, 17.355], [1.485, 7.979, 23.757], [0.941, 9.002, 20.637], [3.15, 7.989, 20.078], [3.234, 6.869, 24.042], [6.733, 6.868, 24.044], [1.486, 9.454, 25.143], [7.814, 4.462, 19.942], [6.679, 6.349, 21.799], [2.853, 4.21, 21.028], [4.99, 0.205, 23.557], [10.238, 3.057, 25.565], [8.486, 9.453, 25.143], [6.734, 3.058, 25.566], [1.488, 2.73, 23.753], [1.488, 4.203, 25.142], [8.342, 0.353, 21.408], [3.238, 3.057, 25.567], [6.873, 9.424, 21.306], [4.832, 5.401, 21.424], [6.735, 1.62, 24.042], [1.416, 6.536, 19.7], [6.853, 4.284, 17.641], [8.489, 4.203, 25.142], [5.057, 0.045, 21.326], [6.723, 1.396, 21.941], [6.59, 2.909, 19.237], [10.237, 1.616, 24.041], [4.987, 5.454, 23.556], [3.17, 6.708, 21.873], [6.738, 5.013, 14.41], [5.092, 3.317, 14.857], [6.897, 1.662, 17.584], [6.61, 6.861, 18.097], [8.71, 0.261, 15.427], [5.78, 4.279, 12.495], [10.301, 6.518, 15.293], [9.93, 4.347, 18.342], [2.123, 8.741, 18.413], [4.066, 3.179, 13.041], [1.284, 5.239, 17.901], [10.442, 2.632, 19.615], [1.526, 7.751, 15.748], [8.494, 0.509, 17.928], [9.96, 9.438, 17.348], [1.305, 2.178, 16.195], [5.115, 1.754, 16.335], [8.742, 6.998, 19.695], [6.945, 8.406, 19.441], [4.63, 3.356, 18.224], [2.444, 9.41, 16.55], [3.063, 0.934, 16.658], [10.28, 4.268, 21.192], [6.358, 7.351, 13.762], [7.553, 1.67, 13.338], [10.259, 6.77, 17.552], [1.781, 1.366, 19.89], [6.238, 8.223, 15.942], [3.376, 1.448, 21.876], [10.13, 1.643, 17.586], [3.193, 6.434, 15.272], [4.482, 6.311, 19.658], [7.104, 9.388, 17.724]]}, "structure_after_r2SCAN": {"cell_angstrom": [10.5, 10.5, 31.0], "elements": "O O O O O Si Si O Si Si Si Si O O O O O O Si O O O Si O Si Si O Si Si O O O O O O Si O O O O Si O O O O Si Si Si O O O Si Si Si O O O O O O O Si O O O Si O O Si Si O O Hf O O O Hf Hf O O O O Hf O O Hf O O Hf O Hf O O O Hf O O O O O Hf Hf O O O O O O O Hf O O O O O O O Hf Hf Hf Hf O O O O O Hf O O Hf Hf O O Hf Hf O O Hf Hf O Hf Hf O O Dy O O O O O Zr O O Zr Zr Dy O Zr O Dy Dy O Zr O Zr O O O O O O Dy O O Dy O O", "tags": "000111011101001011000011101100111010001100010100101011000010011110001111122112112121112111222211122221122222211211121122211122222212112112111221111111111111111111111111111111111", "positions_angstrom": [[0.65, 7.372, 8.883], [7.923, 1.244, 9.112], [8.606, 9.774, 6.099], [8.443, 4.257, 13.398], [3.108, 10.111, 10.868], [7.704, 7.018, 10.238], [7.054, 9.508, 6.542], [9.392, 8.496, 14.595], [7.913, 2.86, 9.52], [6.447, 8.575, 12.433], [3.577, 5.791, 7.474], [7.363, 0.437, 13.988], [9.646, 9.429, 8.407], [1.666, 3.479, 5.547], [9.159, 7.652, 10.416], [0.365, 2.667, 7.645], [10.004, 2.179, 13.243], [2.344, 6.134, 11.236], [6.63, 6.561, 7.277], [2.725, 1.775, 7.168], [2.504, 6.864, 6.875], [7.392, 6.573, 8.722], [9.852, 9.815, 15.344], [1.245, 1.33, 11.538], [6.16, 4.755, 10.924], [6.426, 0.661, 8.849], [5.574, 0.423, 10.201], [8.636, 2.879, 12.632], [10.016, 9.482, 6.838], [9.395, 3.806, 5.774], [8.731, 2.926, 10.966], [7.517, 5.641, 11.069], [4.434, 1.359, 12.396], [0.58, 0.2, 6.655], [6.452, 3.476, 9.966], [1.262, 1.297, 7.658], [8.175, 3.65, 8.087], [7.003, 2.709, 5.848], [4.973, 5.734, 10.406], [6.731, 8.106, 10.92], [0.353, 3.848, 6.498], [1.536, 0.612, 9.087], [5.041, 6.431, 7.566], [3.458, 3.755, 11.034], [3.737, 4.37, 6.728], [1.609, 5.362, 12.453], [5.783, 1.675, 6.157], [3.136, 2.977, 6.163], [0.881, 3.981, 11.999], [4.432, 2.27, 5.43], [6.05, 0.193, 14.894], [7.929, 3.869, 6.501], [3.414, 5.236, 10.394], [1.611, 0.098, 10.584], [6.676, 9.743, 8.114], [6.801, 7.912, 6.372], [5.627, 1.62, 7.792], [6.175, 0.134, 5.715], [5.02, 9.327, 12.328], [0.434, 5.36, 7.115], [0.163, 8.031, 6.422], [10.258, 8.495, 9.606], [0.567, 9.369, 10.703], [2.888, 5.021, 13.446], [7.525, 9.709, 12.944], [0.928, 6.899, 7.328], [2.892, 5.455, 8.905], [7.207, 5.324, 6.39], [4.546, 0.089, 11.418], [0.961, 2.474, 12.607], [2.08, 2.461, 13.787], [0.607, 6.357, 13.203], [8.269, 5.742, 17.642], [1.336, 0.424, 23.126], [10.081, 8.529, 25.136], [0.788, 4.938, 15.6], [4.921, 5.533, 17.468], [3.084, 1.84, 23.609], [3.178, 9.628, 21.117], [8.766, 9.797, 19.323], [6.585, 0.471, 25.08], [10.108, 1.341, 21.373], [10.082, 7.089, 23.612], [8.231, 6.089, 15.62], [4.894, 1.445, 19.33], [8.453, 5.804, 20.956], [4.832, 8.204, 23.322], [4.821, 9.083, 19.35], [1.507, 0.353, 21.048], [3.99, 8.7, 15.597], [4.833, 9.677, 24.71], [8.344, 5.675, 23.126], [3.083, 0.471, 25.082], [8.33, 8.201, 23.324], [3.276, 2.819, 19.466], [5.169, 3.881, 20.246], [8.174, 1.828, 19.36], [6.579, 8.53, 25.138], [4.832, 2.955, 23.318], [6.584, 5.72, 25.081], [4.833, 4.426, 24.709], [1.19, 5.671, 21.06], [0.75, 10.59, 15.101], [10.086, 5.72, 25.086], [3.083, 5.722, 25.084], [3.084, 8.531, 25.136], [8.344, 0.424, 23.126], [1.335, 5.674, 23.126], [10.085, 0.469, 25.084], [10.33, 8.406, 18.666], [10.08, 6.93, 21.553], [8.333, 2.952, 23.324], [1.74, 3.535, 18.065], [5.187, 6.23, 15.599], [3.014, 5.899, 16.937], [1.332, 8.202, 23.325], [0.849, 9.164, 20.235], [2.993, 8.188, 19.692], [3.081, 7.091, 23.611], [6.58, 7.091, 23.612], [1.333, 9.676, 24.711], [7.672, 4.605, 19.58], [6.52, 6.572, 21.355], [2.714, 4.394, 20.651], [4.838, 0.428, 23.125], [10.085, 3.279, 25.133], [8.333, 9.675, 24.711], [6.581, 3.281, 25.135], [1.336, 2.952, 23.322], [1.335, 4.425, 24.711], [8.203, 0.544, 20.993], [3.085, 3.28, 25.135], [6.724, 9.628, 20.927], [4.662, 5.586, 21.001], [6.582, 1.842, 23.61], [1.271, 6.698, 19.293], [6.715, 4.436, 17.254], [8.336, 4.426, 24.71], [4.916, 0.226, 20.91], [6.582, 1.612, 21.509], [6.464, 3.059, 18.855], [10.084, 1.839, 23.609], [4.834, 5.676, 23.124], [3.014, 6.911, 21.466], [6.658, 5.049, 14.3], [5.012, 3.39, 14.728], [6.794, 1.808, 17.226], [6.435, 6.997, 17.772], [8.581, 0.374, 15.171], [5.748, 4.294, 12.416], [10.149, 6.652, 14.931], [9.77, 4.489, 17.968], [1.989, 8.88, 18.021], [4.012, 3.205, 12.93], [1.12, 5.392, 17.504], [10.297, 2.792, 19.247], [1.383, 7.865, 15.415], [8.375, 0.635, 17.557], [9.844, 9.556, 16.99], [1.159, 2.326, 15.901], [4.953, 1.772, 16.091], [8.608, 7.152, 19.311], [6.81, 8.542, 19.111], [4.481, 3.481, 17.828], [2.312, 9.556, 16.17], [2.885, 1.052, 16.398], [10.135, 4.459, 20.803], [6.397, 7.416, 13.568], [7.479, 1.823, 13.172], [10.122, 6.917, 17.186], [1.648, 1.51, 19.47], [6.136, 8.307, 15.66], [3.23, 1.653, 21.455], [10.006, 1.758, 17.262], [3.093, 6.629, 14.908], [4.282, 6.485, 19.249], [6.985, 9.515, 17.406]]}, "notes_on_the_results": {"known_limit": "Where our DFT code holds a lanthanide's 4f shell in the core, it uses pslibrary's PAW files with an added f projector. That projector was set by agreement with VASP, so a repeat in VASP isn't wholly independent. "}, "run_times": ["melt and quench of 2 cells with the learned potential PET-MAD, 64 runs (177 atoms): 2,281 to 5,021 s each on 4 vCPUs (AMD EPYC, Intel Xeon).", "r²SCAN relaxation in our DFT code, 128 runs (177 atoms): 111 to 1,542 s each on 16 vCPUs (AMD EPYC, Intel Xeon).", "HSE06 single point in our DFT code, 4 runs (177 atoms): 526 to 774 s each on 16 vCPUs (AMD EPYC)."]}